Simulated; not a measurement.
{"formula": "Li4Ta3NbO12", "space_group": "R3", "property": "piezoelectric response", "method": {"name": "r²SCAN, from the Berry phases and stresses of strained cells, the Born charges and the vibrations at Γ, at 0 K", "program": "dft", "known_error": "In our tests of r²SCAN on three crystals like wurtzite, d₃₃ was 2 to 20% from the measured one, and a soft crystal's coefficients, or those whose electrons' and atoms' parts largely cancel, can be much further off."}, "notes": ["The coefficients are the independent ones of one domain, in Voigt's notation, with x along a and y in the plane of a and b. e is for a held strain, and d for a free crystal.", "The values leave out spin–orbit coupling.", "The remaining notes are on the crystal's structure and ground state.", "In a wide-gap oxide of Ti, V, Nb, Ta, Mo or W, the gap in r²SCAN is typically 0 to 15% below the measured edge of absorption, by our tests."], "values": {"largest_longitudinal_e_C_per_m2": 4.28, "largest_longitudinal_d_pC_per_N": 23.4, "largest_shear_d_pC_per_N": 46.6, "size_of_hydrostatic_d_pC_per_N": 4.4, "largest_longitudinal_g_mV_m_per_N": 49.2, "largest_thickness_coupling_k2_percent": 18.5, "largest_shear_thickness_coupling_k2_percent": 34.1, "largest_clamped_film_e31f_C_per_m2": 3.38, "largest_harvesting_figure_GPa": 30.2, "e_C_per_m2": {"e11": 0.03, "e14": 0.04, "e15": -3.31, "e22": 2.33, "e31": -0.17, "e33": -1.77}, "d_pC_per_N": {"d11": 0.2, "d14": 0.3, "d15": -38.7, "d22": 13.0, "d31": 1.5, "d33": -7.3}, "elastic_constants_GPa": {"C11": 232, "C12": 57.2, "C13": 81.1, "C33": 274, "C44": 84.7, "C14": 1.3, "C15": 0.3}}, "structure": {"cell": {"a": 5.136, "c": 27.638}, "sites": [["Li", "3a", 0, 0, 0], ["Li", "3a", 0, 0, 0.2489], ["Li", "3a", 0, 0, 0.4987], ["Li", "3a", 0, 0, 0.7482], ["Ta", "3a", 0, 0, 0.1405], ["Ta", "3a", 0, 0, 0.3905], ["Ta", "3a", 0, 0, 0.8904], ["Nb", "3a", 0, 0, 0.6402], ["O", "9b", 0.0459, 0.7025, 0.3567], ["O", "9b", 0.0469, 0.3439, 0.1067], ["O", "9b", 0.0469, 0.3436, 0.6066], ["O", "9b", 0.0471, 0.703, 0.8567]], "relaxed_in": "r²SCAN", "starting_structure": "an ordered model of a disordered alloy, made by putting other elements into a structure from the Materials Project or the Crystallography Open Database and relaxing it with the learned potential PET-OMat"}, "ground_state": {"method": "r²SCAN", "program": "dft", "energy_above_hull_meV_per_atom": 1, "magnetic_order": "none"}, "notes_on_the_results": {"notes": ["The longitudinal e is largest in size along (x, y, z) = (0.00, −0.87, 0.50), at −4.28 C/m². Of that, +0.11 comes from the electrons with the atoms held, and −4.39 from the atoms' shifts.", "A plate's most nearly longitudinal thickness vibration has a coupling k² of up to 18.5%, with the plate's normal along (x, y, z) = (0.00, −0.89, 0.46). Along it, the static permittivity with the cell held is 39.1, and the stiffness against stretching is 242 GPa. A shear thickness vibration's k² is up to 34.1%, with the normal along a. Its motion is along (x, y, z) = (0.00, 0.60, 0.80), with an e of 4.04 C/m² in size and a stiffness at zero field of 86.9 GPa. The static permittivity along that normal is 41.1.", "In a film that its substrate holds in the plane, the transverse coefficient e₃₁,f, which is the charge on its faces for a stretch in the plane, is up to 3.38 C/m² in size, with the film's normal along (x, y, z) = (0.80, 0.00, 0.60). With that normal, e₃₁,f is +3.37 C/m² for a stretch along (x, y, z) = (−0.55, 0.39, 0.74), against +0.28 for one across that. Of the +3.37, −0.14 comes from the electrons with the atoms held, and +3.51 from the atoms' shifts. The harvesting figure e₃₁,f²/ε is up to 30.2 GPa, with the normal along (x, y, z) = (0.00, 0.71, 0.71), where e₃₁,f is 3.30 C/m² in size and the film's relative permittivity is 40.7.", "In size, the largest longitudinal d is 23.4 pC/N, along (x, y, z) = (0.00, −0.88, 0.48). The largest voltage coefficient g of a plate with electrodes on its faces, which is d over the free crystal's permittivity, both along its normal, is 49.2 mV m/N, along (x, y, z) = (0.00, −0.79, 0.62). The largest shear coefficient of any cut is 46.6 pC/N in size, with the field along a, and the shear in a plane that contains the field. The hydrostatic coefficient, which is the polarisation that an equal pressure on all sides gives, is 4.4 pC/N in size. For a field along the polar axis, in whichever sense gives the larger result, the least of the three principal strain coefficients is −1.5 pC/N."]}, "run_times": {"this_property": ["r²SCAN DFPT Γ-point phonons, permittivity and Born charges with their ground state (20 atoms, 49 k-points, 49-point k-mesh for the density and further k-points of its own for the field's response): 32 s on 16 vCPUs (AMD EPYC).", "r²SCAN single point with Berry-phase polarisation (20 atoms, 5×5×5 k-mesh): 66 s on 4 vCPUs (Intel Xeon).", "r²SCAN single point with Berry-phase polarisation, 4 runs (20 atoms, 5×5×5 k-mesh): 25 to 39 s each on 16 vCPUs (AMD EPYC), summing to 2.1 min.", "Together these used 47 vCPU-minutes."]}}